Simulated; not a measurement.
{"formula": "ScZrCr4", "space_group": "I-4m2", "property": "electric field gradients and quadrupole couplings", "method": {"name": "r²SCAN", "program": "dft", "known_error": "In our tests on 74 crystals, none a known magnet or with a U, 83 quadrupole couplings lay typically 10% from the measured ones, but small ones can be far off, and in four salts with nearly degenerate d orbitals Fe's Mössbauer splittings were mostly 1.6 to 3 times too large."}, "notes": ["The gradients are for atoms at rest. Vzz is the tensor's principal value of largest size. A coupling is the size of eQVzz/h, for the isotope's tabulated quadrupole moment Q (Stone, IAEA, INDC(NDS)-0833, 2021).", "The gradients are those of the magnetic state, whose order, uneven filling of the orbitals or slight distortion can give a site a gradient or an asymmetry that the structure's symmetry forbids. Where it makes a site's atoms differ, the largest is given. An NQR line leaves out the hyperfine field of that order, which would split it.", "The remaining notes are on the crystal's structure and ground state.", "r²SCAN puts the magnetic metals Cr, Fe and Co too low in energy beside many of their compounds, so one that has been made can seem unstable, most of all where that element is among its competing phases.", "r²SCAN can give a metal moments that are too large, or that the real one lacks, and can choose the wrong order.", "r²SCAN's large moments on Cr made several metals' volumes over 5% too large in our tests."], "caution": "Some of these results are doubtful; see the notes after them.", "values": {"sites": {"Sc": {"Vzz_1e21_V_per_m2": 1.0, "asymmetry": 0.0, "Vzz_axis": "along c", "isotope": "45Sc", "quadrupole_coupling_size_MHz": 5.34, "highest_NQR_line_MHz": 1.14}, "Zr": {"Vzz_1e21_V_per_m2": 4.71, "asymmetry": 0.0, "isotope": "91Zr", "quadrupole_coupling_size_MHz": 20.1, "highest_NQR_line_MHz": 6.02}, "Cr": {"Vzz_1e21_V_per_m2": 2.59, "asymmetry": 0.67, "isotope": "53Cr", "quadrupole_coupling_size_MHz": 9.41, "highest_NQR_line_MHz": 5.05}}}, "structure": {"cell": {"a": 5.457, "c": 6.925}, "sites": [["Sc", "2a", 0, 0, 0], ["Zr", "2c", 0, 0.5, 0.25], ["Cr", "8i", 0.2497, 0, 0.3756]], "relaxed_in": "r²SCAN", "starting_structure": "a calculated one from the Alexandria database"}, "ground_state": {"method": "r²SCAN", "program": "dft", "energy_above_hull_meV_per_atom": 157, "magnetic_order": "antiferromagnetic"}, "notes_on_the_results": {"notes": ["At Zr and Cr, a coarser mesh of k-points may change the gradient by up to a quarter, or by 0.04 × 10²¹ V/m² where it is small.", "The remaining notes are on the crystal's structure and ground state.", "The crystal's relaxation began in space group F-43m with 6 atoms in the primitive cell, and didn't keep that symmetry."]}, "run_times": {"this_property": ["r²SCAN single point with electric field gradients, 2 runs (6 atoms, spin-polarised): 55 s (12×12×12 k-mesh) and 1.7 min (16×16×16 k-mesh) on 16 vCPUs (AMD EPYC)."]}}